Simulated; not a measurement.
{"formula": "Ba2Nb2O7", "space_group": "Cmc2_1", "property": "point defect", "of": {"defect": "Nb vacancy", "site_is_one_of": [["Nb", "4a", 0, 0.3364, 0.451], ["Nb", "4a", 0, 0.4389, 0.9934]]}, "method": {"name": "r²SCAN supercell at one k-point, searched from several starting structures in PBEsol, corrected for its size, and set against HSE06's band edges", "program": "VASP 6.6.1, with our DFT code for the band edges and the permittivity, and pydefect 0.10.1 for the correction"}, "notes": ["Charges from +3 to −5 were calculated, in a supercell of 88 atoms whose images lie 10.0 Å apart. There, at one mean-value k-point, away from Γ, VASP relaxed 78 defect structures with PBEsol, and then, with r²SCAN, the best at each charge that the defect held. A relaxation stops, often at its first step in the second functional, once it is predicted to gain under 4 meV more in the first or 8 meV in the second, and that gain is counted. One that runs out of steps may have up to 50 meV left. The size correction (after Kumagai and Oba) uses a static permittivity of 25 to 195 by axis.", "Each charge's spin was chosen at a k-point that splits degenerate levels, and in PBEsol unless another came close there, so a higher one may be the true one. Only the nearest neighbours are listed, so longer bonds may be left out.", "The remaining notes are on the crystal's structure and ground state.", "In a wide-gap oxide of Ti, V, Nb, Ta, Mo or W, the gap in r²SCAN is typically 0 to 15% below the measured edge of absorption, by our tests."], "caution": "Some of these results are doubtful; see the notes after them.", "values": {"stable_charges": null, "transition_levels": null}, "structure": {"cell": {"a": 4.018, "b": 27.277, "c": 6.019}, "sites": [["Ba", "4a", 0, 0.0514, 0], ["Ba", "4a", 0, 0.2008, 0.4276], ["Nb", "4a", 0, 0.3364, 0.451], ["Nb", "4a", 0, 0.4389, 0.9934], ["O", "4a", 0, 0.0531, 0.5242], ["O", "4a", 0, 0.1527, 0.9833], ["O", "4a", 0, 0.2873, 0.6632], ["O", "4a", 0, 0.2968, 0.2116], ["O", "4a", 0, 0.3906, 0.7828], ["O", "4a", 0, 0.403, 0.2788], ["O", "4a", 0, 0.4941, 0.7899]], "relaxed_in": "r²SCAN", "starting_structure": "a guess, made by putting other elements into another crystal's structure, and relaxing or resizing it with learned potentials"}, "ground_state": {"method": "r²SCAN", "program": "our DFT code", "energy_above_hull_meV_per_atom": 10, "magnetic_order": "none"}, "notes_on_the_results": {"notes": ["The band edges are HSE06's, by our DFT code, 4.3 eV apart. Aligned by the mean electrostatic potential, HSE06's valence-band top lies 0.73 eV below r²SCAN's, and its conduction-band bottom 0.30 eV above r²SCAN's, whose gap is 3.23 eV with the supercell's settings. Unless it is said below, a deep level stays put while those edges move, so its depth changes by that edge's shift.", "The defect's levels aren't settled, since at a charge of 0 a run didn't finish or didn't settle.", "The study goes on without counting those runs of the defect, so none of the numbers below is settled. As the Fermi level rises through the gap, the defect's charge goes from +3 to −1, then −5. (+3/−1) lies 1.21 eV above the valence-band top and 3.05 eV below the conduction-band bottom. It takes more than one electron at once (negative U), and there the charge +2 lies 0.08 eV higher, +1 lies 0.23 eV higher and 0 lies 0.06 eV higher. (−1/−5) lies 1.74 eV above the valence-band top and 2.52 eV below the conduction-band bottom. It takes more than one electron at once (negative U), and there the charge −2 lies 0.08 eV higher, −3 lies 0.17 eV higher and −4 lies 0.48 eV higher.", "At a charge of −5, its 5 nearest O (at first 1.83 to 2.03 Å away) move by 0.2 to 0.5 Å outwards. At a charge of −1, with two unpaired electrons and 90% of the atoms' spin on two O, one O atom nearby moves 1.8 Å, into the empty site, and then has 1 O at 1.24 Å. At a charge of +3, one O atom nearby moves 1.9 Å, and then has 2 O at 1.40 to 1.45 Å, while one other O atom moves 1.7 Å, and 5 atoms have between them formed 4 O–O bonds of 1.40 to 1.53 Å.", "Formation energy, not settled: 3.11 eV with the Fermi level in mid-gap (1.95 eV at the valence-band top and −7.54 eV at the conduction-band bottom), under the conditions of growth that favour the defect most, with a chemical potential, counted from the element at 0 K, of −7.82 eV for Nb, in equilibrium with O₂ gas at 1000 K and 1 bar, solid BaNb₂O₆ from the Materials Project and solid Ba₅Nb₄O₁₅ from the Materials Project. Under the conditions that favour it least, it costs 6.75 eV more. Where the energy is below zero, the defect would form until it had moved the Fermi level. These energies put the crystal 10 meV per atom above its competing phases of other formulas, which is within the functional's error, so it is taken as level with them, which narrows the chemical potentials' range or fixes them.", "At a charge of −1 the defect can capture an electron from the conduction-band bottom, which frees 2.44 eV. Its luminescence isn't settled, since its levels aren't, so these numbers are only for information. The atoms then move, by 5.3 amu^½ Å in mass-weighted distance, and give 1.73 eV to phonons, so the emission peaks at 0.71 eV. Of that relaxation, 0.25 eV is the correction for the cell's size, mostly for the ions' polarisation beyond it. The motion and its forces are only those within the cell. By the forces that set off that motion, the phonons' mean energy is 74 meV, and so the Huang–Rhys factor is 23. That makes the band 0.84 eV wide at half its height in the cold, and 0.89 eV at 300 K. The two states' parabolas cross 0.07 eV up, which is the classical barrier to capture without light. Any error in HSE06's gap passes into these energies. This capture is at the level (−1/−2), 1.82 eV above the valence-band top and 2.44 eV below the conduction-band bottom. That isn't among the levels above, since the state at a charge of −2 misses being stable by 0.08 eV where it comes nearest. In that state, with one unpaired electron and 93% of the atoms' spin on two O, one O atom nearby moves 2.3 Å, into the empty site, and then has 1 O at 1.34 Å.", "At a charge of 0, −1, −3 and −5 at least one starting structure didn't settle, or rearranged the whole cell, and is left out. It didn't settle on every site, so a lower one may have been missed. At a charge of −3 or above, the vacancy's holes can bond the anions around it in many ways. So further starting structures brought those anions together, or moved one towards the empty site. The most promising new structures, if any, were also relaxed in r²SCAN, and count where it finds them clearly lower. A still lower one isn't ruled out. At a charge of −5 the correction for the cell's size is 0.7 eV. It takes the charge as a point, and hasn't been tested here at so high a charge, so what rests on that state is less sure than usual."], "on_the_method": {"known_error": "This sort of defect wasn't checked systematically, but donors' levels deeper than 0.1 eV were 0.4 eV from measured ones on average, and anion vacancies' 0.6 eV; formation energies were 0.5 eV off for Schottky and Frenkel pairs, nearly all in halides, and a like calculation of neutral oxygen vacancies was 0.8 eV off."}}, "run_times": {"this_property": ["Our DFT code, r²SCAN single point (22 atoms, 40 k-points): 19 s on 4 vCPUs (AMD EPYC).", "Our DFT code, HSE06 single point (22 atoms, 36 k-points): 82 s on 16 vCPUs (AMD EPYC).", "Our DFT code, r²SCAN single point with band energies (22 atoms, 100 k-points, bands at 4 k-points): 35 s on 4 vCPUs (AMD EPYC).", "Our DFT code, r²SCAN DFPT Γ-point phonons, permittivity and Born charges with their ground state (22 atoms, 40 k-points, further k-points of its own for the field's response): 1.8 min on 16 vCPUs (AMD EPYC).", "Our DFT code, r²SCAN DFPT Γ-point phonons with their ground state (22 atoms, 120 k-points): 3.3 min on 16 vCPUs (AMD EPYC).", "pydefect, finite-size charge corrections, 90 runs: 2 to 4 s each on 4 vCPUs, summing to 4.4 min.", "Its runs, timed or not, include those on the perfect crystal, and any on an element, but not those behind its hull of competing phases."]}}